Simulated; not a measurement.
{"formula": "NaSc(SeO3)2", "space_group": "Pnma", "property": "relaxed structure and ground state", "method": {"name": "vdW-DF-cx", "program": "VASP 6.6.1", "in_general": "The crystal is relaxed with density functional theory in VASP, a plane-wave PAW code, using vdW-DF-cx, a nonlocal van der Waals functional, with spin. DFT starts from a learned potential's guess (PET-MAD or PET-OMat) where that lies near the starting structure, and from the starting structure too where the guess goes far. A few collinear magnetic orders are tried wherever a moment survives, and the relaxation keeps the starting symmetry unless such an order lowers it. All this is at 0 K, for perfectly ordered crystals, without zero-point energy, spin–orbit coupling or a Hubbard U. VASP gives the energies, forces and stresses, and our own optimiser moves the atoms and the cell, with the stress corrected for the finite cutoff."}, "values": {"volume_Å3_per_atom": 14.25, "density_g_per_cm3": 3.75, "formation_energy_eV_per_atom": -1.793, "band_gap_eV": 3.78, "least_direct_gap_eV": 3.82, "magnetic_order": "none"}, "structure": {"cell": {"a": 12.643, "b": 5.525, "c": 8.162}, "sites": [["Na", "4c", 0.1133, 0.25, 0.0098], ["Sc", "4c", 0.4028, 0.25, 0.2025], ["Se", "4c", 0.2056, 0.25, 0.4964], ["Se", "4c", 0.4261, 0.25, 0.7838], ["O", "4c", 0.3366, 0.25, 0.4386], ["O", "4c", 0.4779, 0.25, 0.9782], ["O", "8d", 0.0063, 0.5113, 0.1964], ["O", "8d", 0.2104, 0.0061, 0.6281]], "relaxed_in": "vdW-DF-cx", "starting_structure": "a measured one from the Crystallography Open Database", "before_relaxation": {"space_group": "Pnma", "cell": {"a": 12.807, "b": 5.465, "c": 8.141}, "sites": [["Na", "4c", 0.1139, 0.25, 0.0119], ["Sc", "4c", 0.4001, 0.25, 0.1999], ["Se", "4c", 0.2076, 0.25, 0.4948], ["Se", "4c", 0.4312, 0.25, 0.7818], ["O", "4c", 0.3338, 0.25, 0.4359], ["O", "4c", 0.4751, 0.25, 0.9762], ["O", "8d", 0.0029, 0.5123, 0.1993], ["O", "8d", 0.2102, 0.0089, 0.6233]]}}, "measured": ["Measured at 298 K: a = 12.807 Å, b = 5.465 Å and c = 8.141 Å (Song and Ok, Inorganic Chemistry, 2015; COD 4342919). The relaxed volume is 0.1% larger. In the measured cell, the relaxed fractional coordinates put every atom within 0.07 Å of its measured place."], "notes_on_the_results": {"notes": ["Relaxed NaSc(SeO₃)₂: space group Pnma, 40 atoms in the primitive cell, 14.25 Å³ per atom, 3.75 g/cm³", "Neighbours: Na has 8 O at 2.50 to 2.89 Å. Sc has 6 O (1 at 2.06, 3 at 2.10 and 2 at 2.12 Å) [ScO₆ octahedron, angles 84 to 94°]. Se1 and Se2 have 3 O at 1.72 to 1.73 Å [SeO₃ trigonal pyramid]. O1 has 1 Se at 1.72 Å, 1 Sc at 2.10 Å (Se–O–Sc 129°) and 2 Na at 2.89 Å. O2 has 1 Se at 1.72 Å and 1 Sc at 2.06 Å (Se–O–Sc 130°). O3 has 1 Se at 1.73 Å, 1 Sc at 2.12 Å (Se–O–Sc 132°) and 2 Na at 2.50 and 2.62 Å. O4 has 1 Se at 1.72 Å, 1 Sc at 2.10 Å (Se–O–Sc 133°) and 1 Na at 2.81 Å. The shortest Na–Sc distance is 3.55 Å and Na–Na 3.98 Å.", "Formation energy: −1.793 eV per atom, from bcc Na (space group Im-3m), hcp Sc (space group P6_3/mmc), trigonal Se (space group P3_121) and O₂ molecules.", "Magnetism: no moments survive from a start with parallel spins.", "Band gap (vdW-DF-cx): 3.78 eV, indirect, from Γ to a point near k = (0, 0.06, 0.4). The least direct gap is 3.82 eV, at a point near k = (0, 0.11, 0). Here k is in the reciprocal axes of the conventional cell."]}, "run_times": {"this_calculation": ["The learned potential PET-MAD, first guess at the structure, which DFT may not use (40 atoms): 17 s on 4 vCPUs (AMD EPYC).", "VASP, vdW-DF-cx single point, 2 runs (40 atoms): 3.1 min (12 k-points, spin-polarised, light settings) and 3.9 min (36 k-points) on 32 vCPUs (Intel Xeon).", "The learned potential PET-OMat, finite-difference Hessian to precondition DFT's relaxation (40 atoms): 11 s on 4 vCPUs (Intel Xeon).", "VASP, vdW-DF-cx relaxation (40 atoms, 12 k-points, 4 steps): 6.6 min on 32 vCPUs (Intel Xeon).", "VASP, vdW-DF-cx single point with band energies (40 atoms, 16 k-points, bands at 103 k-points): 17 min on 32 vCPUs (Intel Xeon).", "Together these used 16 vCPU-hours."]}}